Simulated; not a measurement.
{"formula": "AcCI", "space_group": "C2/m", "property": "band gap", "method": {"name": "HSE06, without phonons or spin–orbit coupling, but for the values that name the coupling", "program": "dft", "known_error": "In our tests HSE06 closed several narrow gaps, of up to 0.3 eV, and an optical one of 0.75 eV. A zero can also be false where the real crystal has a lower symmetry."}, "notes": ["The calculation keeps the crystal's symmetry, so it could miss a gap that needs orbitals or charges to order, or atoms to pair."], "values": {"band_gap_eV": 0.0, "band_gap_with_spin_orbit_eV": 0.0}, "structure": {"cell": {"a": 7.864, "b": 4.282, "c": 11.023, "beta": 93.46}, "sites": [["Ac", "4i", 0.1452, 0, 0.1424], ["C", "4i", 0.4281, 0, 0.0277], ["I", "4i", 0.1727, 0, 0.6546]], "relaxed_in": "r²SCAN+rVV10", "starting_structure": "a guess, made by putting other elements into another crystal's structure, and relaxing or resizing it with learned potentials"}, "ground_state": {"method": "r²SCAN+rVV10", "program": "dft", "energy_above_hull_meV_per_atom": 0, "band_gap_eV": 0.0, "band_gap_with_spin_orbit_eV": 0.0, "magnetic_order": "none"}, "notes_on_the_results": {"notes": ["When HSE06 is made self-consistent with spin–orbit coupling, there is still no gap."]}, "run_times": {"this_property": ["HSE06 single point with band energies (6 atoms, 98 k-points, bands at 7 k-points): 67 s on 16 vCPUs (Intel Xeon).", "r²SCAN+SOC single point with band energies (6 atoms, 144 k-points, with a search for the band edges over many further k-points): 5.8 min on 16 vCPUs (Intel Xeon).", "HSE06+SOC single point with band energies (6 atoms, 98 k-points, bands at 5 k-points): 2.8 h on 32 vCPUs (Intel Xeon).", "r²SCAN single point, 2 runs (6 atoms): 14 s (48 k-points) and 84 s (540 k-points) on 4 vCPUs (Intel Xeon).", "r²SCAN single point with band energies, 2 runs (6 atoms, 243 k-points): 31 s (bands at 338 k-points) and 37 s (bands at 1,086 k-points) on 16 vCPUs (Intel Xeon).", "r²SCAN single point with band energies, 2 runs (6 atoms, 243 k-points): 26 s (bands at 15 k-points) and 37 s (bands at 23 k-points) on 4 vCPUs (Intel Xeon).", "Together these used 92 vCPU-hours."]}}